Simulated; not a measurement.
{"formula": "AgGaSnSe4", "space_group": "I-4", "property": "dielectric response", "method": {"name": "r²SCAN perturbation theory for the field, and r²SCAN+rVV10 finite displacements for the vibrations, at 0 K", "program": "dft", "known_error": "In our tests against measurements, in r²SCAN, electronic permittivities over 5, in transition metals' compounds, were typically 16% too high (12 crystals), and static ones under 20 in those compounds were 13% off (10, mostly measured at room temperature)."}, "notes": ["In our tests on crystals that have gaps under 1.5 eV and no Pb or Bi, the electronic permittivity was up to 40% off.", "The indices and the reflectance, at normal incidence, hold well below the gap and above the vibrations, and the polarisability is by Clausius and Mossotti's relation. A single permittivity is a mean over directions, and the single index and the reflectance follow from the mean electronic permittivity. The principal indices are listed lowest first, and the birefringence is their spread.", "Tensors have x along a and y in the plane of a and b, and a Born tensor is that of the atom at its site's listed position, with a row for each direction of the field.", "The listed frequencies are harmonic, at Γ and transverse, with each degenerate set given once. Stability away from Γ wasn't calculated.", "The static permittivity is for a cell that keeps its shape, so it leaves out any part from a piezoelectric strain.", "The values leave out spin–orbit coupling.", "The remaining notes are on the crystal's structure and ground state.", "r²SCAN+rVV10 puts Cu's and Ag's filled d levels too high, so such a compound's gap is typically 0.6 to 1.1 eV too narrow, and can close."], "caution": "Some of these results are doubtful; see the notes after them.", "structure": {"cell": {"a": 5.834, "c": 10.883}, "sites": [["Ag", "2a", 0, 0, 0], ["Ga", "2b", 0, 0, 0.5], ["Sn", "2c", 0, 0.5, 0.25], ["Se", "8g", 0.2153, 0.2519, 0.6329]], "relaxed_in": "r²SCAN+rVV10", "starting_structure": "a calculated one from the Materials Project"}, "values": {"static_permittivity": 10.3, "electronic_permittivity": 7.6, "ionic_permittivity": 2.71, "refractive_index": 2.76, "principal_refractive_indices": [2.74, 2.74, 2.788], "birefringence": 0.048, "reflectance_below_the_gap": 0.219, "electronic_polarisability_Å3_per_formula_unit": 30.4, "static_permittivity_tensor": [[9.94, 0, 0], [0, 9.94, 0], [0, 0, 11.0]], "electronic_permittivity_tensor": [[7.51, 0, 0], [0, 7.51, 0], [0, 0, 7.77]], "born_charges_e": [{"site": "Ag", "mean": 1.04, "tensor": [[1.14, 0.01, 0], [-0.01, 1.14, 0], [0, 0, 0.84]]}, {"site": "Ga", "mean": 2.68, "tensor": [[2.58, 0.97, 0], [-0.97, 2.58, 0], [0, 0, 2.87]]}, {"site": "Sn", "mean": 3.09, "tensor": [[2.95, -0.4, 0], [0.4, 2.95, 0], [0, 0, 3.37]]}, {"site": "Se", "mean": -1.7, "tensor": [[-2.0, -0.31, -0.71], [-0.02, -1.33, 0.01], [-0.74, 0.22, -1.77]]}], "infrared_active_frequencies_cm-1": [46, 62, 92, 109, 144, 157, 211, 230, 241, 251], "permittivity_that_each_adds": [0.22, 0.07, 0.07, 0.28, 0.29, 0.19, 0.34, 0.89, 0.16, 0.2], "other_optical_frequencies_cm-1": [131, 174, 199], "highest_polar_longitudinal_frequency_cm-1": 264}, "ground_state": {"method": "r²SCAN+rVV10", "program": "dft", "energy_above_hull_meV_per_atom": 10, "magnetic_order": "none"}, "notes_on_the_results": {"notes": ["The least direct gap is only 1.21 eV in r²SCAN+rVV10, whose gaps are usually too narrow, so the electronic permittivity and the figures that grow with it may be too large. In our tests r²SCAN's ε∞ was 7% above measurement in GaAs, but 29% in Cu₂O, whose band edge has d states.", "Of the 2.71 that the ions add to the mean permittivity, 0.89 comes from the vibration at 230 cm⁻¹ (kinetic energy 54% Se, 31% Sn and 14% Ga), 0.34 from that at 211 cm⁻¹ (65% Se and 34% Sn) and 0.29 from that at 144 cm⁻¹ (61% Se and 35% Ag). The lowest vibration that adds 0.1 or more is at 46 cm⁻¹ (47% Ag, 40% Se and 12% Sn), and adds 0.22. The polar vibrations' mean frequency, weighted by what each adds and taken over inverse squares, is 115 cm⁻¹.", "The lowest optical vibration's kinetic energy is 47% Ag, 40% Se and 12% Sn, and the highest one's 54% Ga and 46% Se."]}, "run_times": {"this_property": ["r²SCAN+rVV10 finite-difference Γ-point phonons with their ground state (7 atoms, 128 k-points): 2.0 min on 16 vCPUs (Intel Xeon).", "r²SCAN DFPT permittivity and Born charges with their ground state (7 atoms, 128 k-points, 432-point k-mesh for the density and further k-points of its own for the field's response): 70 s on 16 vCPUs (Intel Xeon).", "Together these used 51 vCPU-minutes."]}}